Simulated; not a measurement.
{"material": "amorphous SiO₂/largely crystalline HfO₂ with an oxide layer of 50% Ba and 50% Mg, at 10.9×10¹⁴ cations/cm²", "family": "thinner and thicker dipole layers between amorphous silica and largely crystalline hafnia", "design": {"dopant": "Ba", "codopant": "Mg", "share": 50, "cations": 12}, "added_cations_1e14_per_cm2": {"Ba": 5.44, "Mg": 5.44}, "method": "Learned potentials made this structure. NEP89 quenched the two films, and PET-MAD relaxed them, and then, with every mass set to 25 u, melted the middle of the stack at 5000 K, held it at 3200 K for 4.5 ps, cooled it to 1400 K in 9 ps and then to 100 K, and relaxed it. r²SCAN at 500 eV (PAW, Γ point, dipole correction) then relaxed it for up to 12 steps, towards 0.12 eV/Å. Atoms tagged 0 stayed where the potentials put them, and those tagged 2 moved as one body. The undoped stacks' and crystalline oxides' values were calculated beforehand in the DFT code, with the same PAW files. A threshold shift is the vacuum step of a blank, which is the same stack with a layer of HfO₂, less this stack's. The blank's layer has as many cations as this one. What HSE06 adds to the blank is taken from a blank with eight. No cell was tested for whether bonds still join the silica to the hafnia.", "check_against_measurements": "At this dose the method failed its check. With La, Al and Y, mean shifts from the blank were 0.37 V off, where predicting no shift gives 0.29, though the three came out in the measured order. From the stack with no layer, which wasn't the check's zero, they were 0.20 V off. The measured values were interpolated or scaled from other doses, and the other elements and quantities are unchecked at this one. No measured shift was compared for Ba. Measured with Mg alone, in other stacks: −0.2 V (Ritzenthaler et al., ICICDT 2015) and −0.5 V (Sato et al., VLSI Symposium 2008), both at unknown doses.", "limits": "There is no silicon channel, gate metal or fixed charge, and the layer was put at the interface by hand. The potentials have no explicit long-range electrostatics. PET-MAD's energies favour large dipoles more than r²SCAN's do, so it probably exaggerates differences between layers. The slab's free faces can set its gap. The melt's height is fixed by an assumed volume for each oxide, which the added thickness mostly repeats.", "note": "This is one small glass. Its step scatters from glass to glass by 0.6 to 1.2 V, depending on the layer, so only the mean of many is a prediction. A state's shares are as the DFT code divides it among the atoms, and another division would give other shares.", "zero_of_the_shifts": "The blank only adds HfO₂ to HfO₂, which should shift nothing, yet its vacuum step lies 0.41 ± 0.05 V from that of the stack with no layer, for an unknown cause. So the zero of these shifts is unsure by about that much, and those from the blank were mostly more negative than the measured ones.", "threshold_shift_of_all_cells_V": {"mean": -1.386, "standard_error": 0.094, "cells": 127, "mean_from_the_stack_with_no_layer": -0.976}, "r2SCAN": {"vacuum_step_hafnia_less_silica_eV": -0.068, "slab_gap_eV": 3.973, "highest_filled_state_shares": {"O": 0.91, "Si": 0.0, "Hf": 0.01, "Mg": 0.02, "Ba": 0.05}, "lowest_empty_state_shares": {"O": 0.66, "Si": 0.24, "Hf": 0.01, "Mg": 0.06, "Ba": 0.04}, "threshold_shift_V": -1.977, "largest_force_left_eV_per_angstrom": 0.105, "dopants": {"Ba": {"effective_coordination_number": 6.49, "oxygen_bond_angstrom": 2.767, "share_of_its_oxygens_on_Si": 0.41, "share_of_its_oxygens_on_Hf": 0.66}, "Mg": {"effective_coordination_number": 3.84, "oxygen_bond_angstrom": 1.987, "share_of_its_oxygens_on_Si": 0.61, "share_of_its_oxygens_on_Hf": 0.33}}, "Si_O_Si_bridges": 40, "oxygens_on_one_Si": 15, "O_O_bonds": 0}, "structure_from_the_learned_potentials": {"cell_angstrom": [10.5, 10.5, 30.0], "elements": "O O O O Si O O Si O O O Si O O Si O O Si O O O O O O O O O O Si O Si O Si O O Si O Si O O O O Si O Si O O Si O O Si Si Si O O Si O O O O O Si Si O Si Si O Si Si Si O O O O O O O O O O Hf Hf Hf Hf Hf O Hf O O Hf Hf O O O O O O O O Hf O O O Hf Hf O Hf O O Hf Hf O Hf O O Hf O O O O O O Hf O O Hf Hf Hf O O Hf Hf Hf O Hf O O O O O O O O O Mg Ba Mg Ba Ba Mg O O O Ba Ba O O O O Mg Ba O Mg O O O Mg O", "tags": "010000101011000010001100101101100111011101101010101010001111111000110110212121212221211122121222221122121221111222212111122112112111222211111221111111111111111111111111", "positions_angstrom": [[1.927, 1.31, 7.635], [8.279, 9.729, 12.785], [3.949, 4.829, 5.863], [0.362, 1.265, 5.514], [1.901, 1.433, 6.002], [4.692, 8.739, 5.379], [9.15, 3.759, 11.752], [2.369, 4.428, 5.993], [9.455, 1.203, 11.706], [0.579, 6.617, 7.437], [6.964, 5.36, 12.547], [8.145, 4.28, 12.994], [9.398, 4.539, 7.214], [5.057, 4.369, 8.064], [8.849, 8.543, 6.059], [2.846, 0.21, 5.487], [0.333, 9.363, 11.831], [0.757, 1.27, 8.751], [10.086, 7.746, 5.338], [2.122, 8.178, 5.858], [2.771, 5.682, 16.271], [9.033, 5.19, 14.043], [7.41, 8.107, 5.426], [7.438, 3.297, 8.44], [5.265, 2.393, 9.794], [5.612, 6.641, 6.673], [4.774, 7.938, 9.549], [9.774, 5.253, 16.493], [5.364, 5.053, 6.633], [1.069, 2.874, 12.344], [4.998, 1.082, 10.768], [6.166, 9.104, 7.497], [8.04, 3.655, 6.963], [2.513, 6.448, 13.811], [0.126, 5.174, 9.553], [9.067, 8.278, 9.215], [9.86, 1.13, 7.946], [3.594, 6.392, 15.008], [2.499, 8.184, 10.846], [0.415, 2.405, 9.866], [2.357, 2.89, 5.44], [8.803, 9.596, 10.104], [10.084, 6.388, 10.449], [6.804, 4.389, 6.152], [10.314, 2.616, 11.403], [1.598, 4.3, 7.449], [4.591, 8.911, 12.2], [5.981, 8.136, 6.19], [6.053, 0.971, 11.953], [1.528, 5.65, 5.239], [4.165, 7.903, 11.066], [9.491, 1.085, 6.359], [6.004, 3.632, 9.154], [8.904, 10.156, 5.908], [3.611, 9.394, 7.685], [0.962, 7.053, 5.92], [7.882, 7.033, 15.688], [0.209, 7.911, 9.677], [8.596, 6.896, 9.953], [1.14, 10.356, 9.549], [6.241, 4.755, 10.272], [9.305, 10.062, 11.638], [5.55, 5.052, 11.692], [8.875, 8.168, 7.633], [4.966, 9.235, 8.576], [0.256, 5.11, 7.952], [7.44, 3.016, 13.664], [9.248, 6.232, 15.334], [3.306, 9.262, 6.086], [1.212, 9.046, 10.458], [5.182, 10.436, 9.591], [8.444, 2.309, 6.139], [2.505, 6.555, 24.699], [0.764, 3.017, 19.482], [2.501, 1.306, 24.702], [6.364, 9.229, 17.464], [6.003, 8.996, 24.758], [6.319, 2.817, 20.662], [4.25, 1.346, 22.748], [0.124, 8.044, 20.213], [9.504, 5.184, 23.228], [4.254, 2.599, 24.332], [0.754, 7.848, 24.33], [10.126, 4.064, 18.171], [7.752, 7.848, 24.329], [8.18, 1.11, 18.396], [0.898, 6.248, 20.629], [9.298, 0.091, 21.036], [7.752, 1.348, 22.747], [0.754, 2.598, 24.33], [0.35, 1.459, 20.57], [2.504, 8.996, 24.761], [2.284, 10.459, 21.02], [0.755, 4.069, 22.942], [0.749, 1.347, 22.746], [2.504, 3.747, 24.759], [9.502, 6.552, 24.7], [7.751, 6.598, 22.745], [2.177, 8.226, 17.564], [1.682, 9.121, 19.435], [6.002, 6.555, 24.7], [9.504, 3.744, 24.753], [2.551, 4.993, 21.15], [2.506, 10.434, 23.233], [9.879, 0.543, 17.031], [6.003, 1.306, 24.702], [6.003, 5.184, 23.229], [0.941, 5.548, 18.698], [5.604, 1.124, 18.878], [4.409, 8.906, 17.208], [4.321, 0.558, 20.384], [7.753, 9.321, 22.942], [6.003, 10.435, 23.232], [9.504, 8.992, 24.753], [6.004, 3.746, 24.756], [7.511, 1.215, 20.292], [4.251, 6.596, 22.743], [4.581, 0.212, 16.24], [6.032, 5.249, 21.048], [5.84, 2.686, 16.212], [3.606, 9.914, 18.878], [4.253, 4.069, 22.942], [4.253, 7.846, 24.33], [2.552, 7.322, 19.981], [4.013, 4.57, 18.711], [7.754, 2.599, 24.33], [6.423, 0.949, 17.013], [7.803, 4.247, 20.657], [4.253, 9.319, 22.943], [9.493, 5.412, 21.084], [2.93, 6.255, 18.216], [4.295, 4.075, 20.588], [9.505, 10.434, 23.23], [0.757, 9.32, 22.943], [2.504, 5.184, 23.229], [7.753, 4.071, 22.941], [8.081, 0.273, 15.896], [3.496, 2.316, 20.196], [6.131, 10.348, 21.098], [9.645, 9.035, 17.459], [0.66, 0.366, 18.862], [9.504, 1.302, 24.702], [0.752, 6.595, 22.745], [0.876, 10.443, 15.851], [3.068, 2.799, 12.313], [8.108, 8.166, 20.441], [0.673, 8.53, 16.342], [1.119, 3.95, 14.724], [3.278, 0.006, 13.913], [0.906, 7.259, 13.284], [0.02, 2.578, 16.884], [4.101, 7.952, 15.35], [4.926, 5.479, 14.779], [6.456, 7.826, 13.518], [6.254, 5.122, 17.096], [4.721, 7.071, 17.981], [10.478, 6.395, 11.932], [3.265, 2.577, 14.312], [4.7, 3.898, 12.367], [7.56, 1.172, 13.03], [2.998, 2.066, 17.47], [9.014, 2.601, 20.689], [5.087, 3.436, 14.384], [4.67, 6.43, 11.609], [10.408, 7.32, 14.937], [8.228, 4.497, 18.742], [7.99, 8.81, 16.552], [3.499, 1.175, 11.372]]}, "structure_after_r2SCAN": {"cell_angstrom": [10.5, 10.5, 30.0], "elements": "O O O O Si O O Si O O O Si O O Si O O Si O O O O O O O O O O Si O Si O Si O O Si O Si O O O O Si O Si O O Si O O Si Si Si O O Si O O O O O Si Si O Si Si O Si Si Si O O O O O O O O O O Hf Hf Hf Hf Hf O Hf O O Hf Hf O O O O O O O O Hf O O O Hf Hf O Hf O O Hf Hf O Hf O O Hf O O O O O O Hf O O Hf Hf Hf O O Hf Hf Hf O Hf O O O O O O O O O Mg Ba Mg Ba Ba Mg O O O Ba Ba O O O O Mg Ba O Mg O O O Mg O", "tags": "010000101011000010001100101101100111011101101010101010001111111000110110212121212221211122121222221122121221111222212111122112112111222211111221111111111111111111111111", "positions_angstrom": [[1.927, 1.31, 7.635], [8.441, 9.706, 12.84], [3.949, 4.829, 5.863], [0.362, 1.265, 5.514], [1.901, 1.433, 6.002], [4.692, 8.739, 5.379], [9.238, 3.757, 11.704], [2.369, 4.428, 5.993], [9.643, 1.192, 11.714], [0.579, 6.617, 7.437], [7.09, 5.416, 12.45], [8.231, 4.307, 12.928], [9.398, 4.539, 7.214], [5.057, 4.369, 8.064], [8.849, 8.543, 6.059], [2.846, 0.21, 5.487], [0.425, 9.321, 11.806], [0.757, 1.27, 8.751], [10.086, 7.746, 5.338], [2.122, 8.178, 5.858], [2.902, 5.859, 16.038], [9.14, 5.221, 13.942], [7.41, 8.107, 5.426], [7.438, 3.297, 8.44], [5.392, 2.387, 9.853], [5.612, 6.641, 6.673], [4.773, 7.916, 9.496], [9.869, 5.455, 16.355], [5.364, 5.053, 6.633], [1.201, 2.927, 12.265], [5.165, 1.053, 10.825], [6.166, 9.104, 7.497], [8.04, 3.655, 6.963], [2.656, 6.632, 13.572], [0.116, 5.176, 9.543], [9.074, 8.303, 9.218], [9.86, 1.13, 7.946], [3.723, 6.564, 14.784], [2.497, 8.108, 10.748], [0.462, 2.434, 9.826], [2.357, 2.89, 5.44], [8.855, 9.616, 10.126], [10.078, 6.39, 10.435], [6.804, 4.389, 6.152], [10.414, 2.632, 11.386], [1.598, 4.3, 7.449], [4.536, 8.983, 12.087], [5.981, 8.136, 6.19], [6.276, 0.889, 11.967], [1.528, 5.65, 5.239], [4.161, 7.902, 11.016], [9.491, 1.085, 6.359], [6.026, 3.648, 9.159], [8.904, 10.156, 5.908], [3.611, 9.394, 7.685], [0.962, 7.053, 5.92], [8.001, 7.191, 15.41], [0.211, 7.913, 9.63], [8.594, 6.923, 9.951], [1.16, 10.352, 9.524], [6.293, 4.836, 10.192], [9.398, 10.085, 11.659], [5.663, 5.121, 11.641], [8.875, 8.168, 7.633], [4.966, 9.235, 8.576], [0.256, 5.11, 7.952], [7.484, 3.081, 13.611], [9.362, 6.361, 15.136], [3.306, 9.262, 6.086], [1.24, 9.021, 10.394], [5.236, 10.429, 9.592], [8.444, 2.309, 6.139], [2.635, 6.662, 24.412], [0.914, 3.127, 19.236], [2.631, 1.413, 24.415], [6.529, 9.407, 17.073], [6.133, 9.102, 24.47], [6.456, 2.909, 20.4], [4.38, 1.452, 22.46], [0.232, 8.155, 19.872], [9.634, 5.291, 22.94], [4.383, 2.706, 24.044], [0.884, 7.954, 24.042], [10.255, 4.191, 17.958], [7.882, 7.955, 24.042], [8.332, 1.251, 18.054], [1.021, 6.383, 20.352], [9.415, 0.187, 20.732], [7.882, 1.455, 22.46], [0.883, 2.704, 24.043], [0.479, 1.556, 20.282], [2.634, 9.103, 24.474], [2.392, 10.604, 20.73], [0.885, 4.176, 22.654], [0.879, 1.454, 22.458], [2.633, 3.854, 24.472], [9.632, 6.659, 24.412], [7.88, 6.704, 22.458], [2.293, 8.379, 17.301], [1.814, 9.256, 19.159], [6.131, 6.661, 24.412], [9.633, 3.85, 24.466], [2.688, 5.122, 20.859], [2.635, 10.541, 22.945], [10.04, 0.725, 16.739], [6.133, 1.412, 24.415], [6.133, 5.291, 22.941], [1.119, 5.644, 18.441], [5.797, 1.188, 18.637], [4.568, 9.081, 16.963], [4.456, 0.681, 20.128], [7.883, 9.428, 22.654], [6.133, 10.541, 22.945], [9.634, 9.099, 24.466], [6.134, 3.853, 24.469], [7.638, 1.31, 19.991], [4.381, 6.702, 22.455], [4.697, 0.398, 15.998], [6.17, 5.362, 20.76], [5.909, 2.885, 16.094], [3.752, 10.031, 18.63], [4.383, 4.176, 22.655], [4.383, 7.953, 24.042], [2.682, 7.482, 19.734], [4.174, 4.734, 18.443], [7.883, 2.706, 24.043], [6.562, 1.123, 16.763], [7.929, 4.339, 20.394], [4.383, 9.426, 22.656], [9.636, 5.506, 20.79], [3.088, 6.418, 17.99], [4.431, 4.208, 20.317], [9.635, 10.541, 22.943], [0.887, 9.427, 22.656], [2.633, 5.29, 22.942], [7.882, 4.177, 22.653], [8.153, 0.551, 15.443], [3.681, 2.444, 19.881], [6.269, 10.448, 20.826], [9.722, 9.237, 17.097], [0.772, 0.492, 18.539], [9.633, 1.409, 24.415], [0.882, 6.702, 22.458], [0.977, 10.565, 15.51], [3.195, 2.872, 12.268], [8.2, 8.258, 20.172], [0.778, 8.661, 16.09], [1.242, 4.214, 14.548], [3.219, 0.112, 13.843], [1.037, 7.459, 13.062], [0.166, 2.756, 16.622], [4.224, 8.12, 15.125], [5.058, 5.657, 14.561], [6.48, 7.943, 13.333], [6.431, 5.338, 16.88], [4.871, 7.264, 17.764], [10.523, 6.408, 11.899], [3.359, 2.739, 14.27], [4.819, 3.951, 12.28], [7.656, 1.111, 13.344], [3.217, 2.334, 17.171], [9.143, 2.695, 20.365], [5.2, 3.561, 14.282], [4.773, 6.485, 11.566], [10.553, 7.401, 14.718], [8.336, 4.608, 18.488], [8.129, 9.029, 16.118], [3.67, 1.21, 11.425]]}, "run_times": ["melt and quench of 2 cells with the learned potential PET-MAD, 64 runs (168 atoms): 2,081 to 5,093 s each on 4 vCPUs (AMD EPYC, Intel Xeon).", "r²SCAN relaxation, 127 runs (168 atoms): 87 to 958 s each on 16 vCPUs (AMD EPYC, Intel Xeon).", "HSE06 single point, 4 runs (168 atoms): 447 to 773 s each on 16 vCPUs (AMD EPYC, Intel Xeon)."]}